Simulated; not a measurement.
{"formula": "LiMgPO4", "space_group": "Pnma", "property": "the electronic and static permittivities, Born charges and optical vibrations at Γ", "method": {"name": "the dielectric response, starting from the crystal as relaxed in PBE", "program": "our DFT code", "run_in": "PBE", "as_run": ["Our DFT code calculated the response to a field and the vibrations at Γ by perturbation theory in PBE, for the relaxed crystal."], "by_quantity": ["birefringence: PBE, of the electrons alone, at long wavelengths; in size", "refractive index: PBE, of the electrons alone, at long wavelengths"], "in_general": "Perturbation theory gives the electronic permittivity and, except in most magnets, the Born charges. Where it can't take the ground state's functional, another stands in. Harmonic vibrations give the ions' part. Against measurements, r²SCAN's electronic permittivity was typically 5% off (HSE06's 2%), at worst 31% high or 66% low, and the top frequency 3%. Across 120 crystals, r²SCAN's static permittivity was typically 4% off below 20, and 21% above. Our DFT code gives the electrons' response and force constants. A repeat uses VASP. Our own scripts take slopes where runs give only forces or Berry phases, impose symmetry and sum rules, find the modes, and apply Gonze and Lee's formulas."}, "notes": ["Our DFT code calculated the response to a field and the vibrations at Γ by perturbation theory in PBE, for the relaxed crystal."], "values": {"electronic_permittivity": 2.69, "static_permittivity": 8.2, "refractive_index": 1.64, "birefringence": 0.02, "lowest_optical_vibration_at_Γ_in_cm⁻¹": 112, "highest_vibration_at_Γ_without_the_longitudinal_shift_in_cm⁻¹": 1103, "highest_vibration_at_Γ_with_the_longitudinal_shift_in_cm⁻¹": 1140}, "structure": {"cell": {"a": 10.258, "b": 5.969, "c": 4.735}, "sites": [["Li", "4a", 0, 0, 0], ["Mg", "4c", 0.2217, 0.25, 0.4824], ["P", "4c", 0.4051, 0.25, 0.9167], ["O", "4c", 0.0468, 0.25, 0.7004], ["O", "4c", 0.3986, 0.25, 0.2414], ["O", "8d", 0.166, 0.5439, 0.2792]], "relaxed_in": "PBE", "starting_structure": "a measured one from the Crystallography Open Database"}, "notes_on_the_results": {"notes": ["Electronic permittivity ε∞, with the ions held: 2.67 along a, 2.67 along b and 2.73 along c, with a mean of 2.69. Well below the gap and above the vibrations, the mean gives a refractive index of 1.640, and the birefringence is 0.020.", "Born charges in e, as means over directions: Li +1.10 (principal values +0.78, +1.17 and +1.34), Mg +2.18 (principal values +2.02, +2.15 and +2.38), P +3.15, O1 −1.58 (principal values −2.18, −1.30 and −1.27), O2 −1.60 (principal values −2.38, −1.22 and −1.19), O3 −1.63 (principal values −2.24, −1.45 and −1.19).", "Static permittivity, with the ions free and the cell held: 7.96 along a, 8.33 along b and 8.22 along c, with a mean of 8.17. Of the 5.48 that the ions add to the mean, 0.67 comes from the vibration at 169 cm⁻¹ (kinetic energy 88% Li) and 0.48 from that at 242 cm⁻¹ (62% Li and 29% O). The polar vibrations' mean frequency, weighted by what each adds and taken over inverse squares, is 271 cm⁻¹.", "Optical vibrations at Γ, without the longitudinal shift, run from 112 to 1103 cm⁻¹, and number 81. The lowest one's kinetic energy is 49% O, 27% P and 14% Li, and the highest one's 56% O and 42% P. With the field that a long polar wave brings, the highest frequency in any direction is 1140 cm⁻¹."]}, "run_times": {"this_calculation": ["Our DFT code, PBE DFPT Γ-point phonons, permittivity and Born charges with their ground state (28 atoms, 36 k-points): 2.3 min on 16 vCPUs (AMD EPYC)."]}}